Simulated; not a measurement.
{"formula": "KHgBC3N3Cl", "space_group": "P2_1/c", "property": "orbital make-up of the electronic states", "method": {"name": "r²SCAN, with Löwdin's projections of the states", "program": "our DFT code", "known_error": "In our tests on 61 crystals, our DFT code and VASP agreed within 0.05 eV on a centre and 1 point on a share nine times in ten, but another choice of orbitals often changes a share by 10 to 60% of itself, and typically moves a centre by 0.1 eV, or by 0.3 for an early metal's d and 0.7 for a metal's p."}, "notes": ["Our DFT code projects the states on free atoms' orbitals, made orthogonal by Löwdin's method, and our own script averages over energy, so counts and shares are approximate.", "A shell's centre is the mean energy of the middle 80% of its filled states, over all its element's atoms, and its marks are the means around their 10% and 90% points. Its count includes its share of the bonds, so a formally empty shell has one too.", "What a shell has below the lowest energy that is counted, as in the 2s bands of N, O and F, is left out, so its count can be short.", "Energies are from the valence-band top, and states are counted down to −12 eV, or −17 for K 3p and Hg 5d. A shell may have gaps between its marks, so its centre is a mean and needn't be a level. Weight in a distant band can pull a mark far out, and the centre too.", "The shares of the highest filled and the lowest empty state are means over any states that are degenerate with them. Those within 0.3 eV can differ, since a flatter band nearby can outweigh that state.", "These states are calculated without spin–orbit coupling, which would split Hg 5d.", "The remaining notes are on the crystal's structure and ground state.", "The gap in r²SCAN is typically 20 to 30% too narrow, by our tests."], "caution": "Some of these results are doubtful; see the notes after them.", "structure": {"cell": {"a": 7.794, "b": 8.138, "c": 14.232, "beta": 119.21}, "sites": [["K", "4e", 0.0283, 0.0138, 0.3158], ["Hg", "4e", 0.3299, 0.1779, 0.0956], ["B", "4e", 0.3413, 0.5903, 0.5941], ["C", "4e", 0.1805, 0.6368, 0.4773], ["C", "4e", 0.2789, 0.6522, 0.6768], ["C", "4e", 0.4489, 0.1492, 0.8789], ["N", "4e", 0.0552, 0.6662, 0.3914], ["N", "4e", 0.2281, 0.6971, 0.7364], ["N", "4e", 0.2937, 0.1917, 0.8603], ["Cl", "4e", 0.2832, 0.0312, 0.5823]], "relaxed_in": "r²SCAN", "starting_structure": "a calculated one from the Materials Cloud three-dimensional crystals database, as copied in the data set Massive Atomic Diversity"}, "values": {"filled_shells": {"K 3p": {"electrons_per_atom": 6.0, "centre_eV": -11.14, "lower_mark_eV": -11.2, "upper_mark_eV": -11.1}, "Hg 5d": {"electrons_per_atom": 9.9, "centre_eV": -4.92, "lower_mark_eV": -6.0, "upper_mark_eV": -4.1}, "B 2p": {"electrons_per_atom": 2.5, "centre_eV": -4.66, "lower_mark_eV": -6.8, "upper_mark_eV": -0.1}, "C 2p": {"electrons_per_atom": 2.5, "centre_eV": -3.68, "lower_mark_eV": -9.1, "upper_mark_eV": -2.0}, "N 2p": {"electrons_per_atom": 3.6, "centre_eV": -2.61, "lower_mark_eV": -3.7, "upper_mark_eV": -1.4}, "Cl 3p": {"electrons_per_atom": 5.6, "centre_eV": -1.0, "lower_mark_eV": -3.2, "upper_mark_eV": -0.4}}, "shares_within_0.3_eV_of_the_valence_band_top_percent": {"N 2p": 30, "B 2p": 26, "Cl 3p": 19, "C 2p": 3, "the rest": 22}, "shares_within_0.3_eV_of_the_conduction_band_bottom_percent": {"N 2p": 23, "C 2p": 16, "B 2p": 10, "Cl 3p": 8, "Hg 5d": 3, "the rest": 41}, "shares_of_the_highest_filled_state_percent": {"B 2p": 28, "N 2p": 23, "Cl 3p": 22, "C 2p": 2, "Hg 5d": 1, "the rest": 24}, "shares_of_the_lowest_empty_state_percent": {"N 2p": 23, "C 2p": 14, "B 2p": 11, "Cl 3p": 7, "Hg 5d": 3, "the rest": 43}}, "ground_state": {"method": "r²SCAN", "program": "our DFT code", "energy_above_hull_meV_per_atom": 489, "magnetic_order": "none"}, "notes_on_the_results": {"notes": ["The highest energy at which K 3p holds most of the states is −11.07 eV, and the next band begins 0.45 eV above that.", "The rest of the states lies in shells that aren't named, such as most elements' outer s, or in no orbital, as between the atoms. At the conduction-band bottom it is so large that the named shells are a poor description. Most metals' empty p shells aren't projected on, so their neighbours' counts and shares take in part of that weight."]}, "run_times": {"this_property": ["Our DFT code, r²SCAN single point with density of states (40 atoms, 36 k-points, 245-point k-mesh for the density of states): 2.2 min on 16 vCPUs (Intel Xeon)."]}}